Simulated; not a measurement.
{"material": "5 layers of BN, stacked as Ab Ba Ac Ca Ac", "series": ["5 layers of BN: the stacking changes"], "method": "Plane-wave PAW DFT in VASP, with static nuclei and a dipole correction, for a free-standing stack. It's relaxed in r²SCAN+rVV10 at 550 eV and 15×15 k-points, and again in each of rev-vdW-DF2, optB86b-vdW and LDA, on that method's own lattice. The lattice is the lone layer's. HSE06-D3(BJ) gives single points on the r²SCAN+rVV10 structures, at 450 eV and 12×12 k-points. Levels are generalised Kohn–Sham ones, on the mesh and the lines of symmetry, or for HSE06 on its mesh and at the main method's edges and valleys. Spin–orbit coupling is left out unless it's named, and starts with spin were tried in r²SCAN+rVV10. Each layer's type of structure is assumed, and it may never have been made in that form. The stacking is chosen, and keeps its threefold symmetry. It needn't be the lowest. The FFT grids are set by hand, so that compared runs share them, and VASP warns wherever one is under its accurate size.", "definitions": "A stacking's letters are its planes' sites from the bottom, with capitals for the anions and a space between layers. Two layers are parallel if the sites run the same way from the first plane of each to its second. The binding energy is against the layers alone on the same lattice, per area of one interface, and a spacing is between the facing planes of atoms. The potential's step is the electrostatic potential in the vacuum above less that below, and so is positive where the dipole points up. An electron's vacuum level is that much higher below than above. The polarisation is the dipole per area, which is ε₀ times the step. The moved electrons are those that cross the middle of a gap as the layers are put together.", "known_errors": ["Against measurements, r²SCAN+rVV10's mean absolute error, as a share of their mean, is 16% for the steps of BN's and four dichalcogenides' parallel stacks of 2 to 6 layers (chiefly Wang et al., arXiv:2108.07659, and Cao et al., arXiv:2407.20303; 14 values, mostly too low; 18% in changes between like cases, with 13 of 16 the right way; mark met); 0.3% for hexagonal layers' lattice constants, against their bulk crystals' (11 values, mostly too high; 2.2% in changes between like cases, with 53 of 53 the right way; mark met); 1.6% for the distances between layers' middles, against their bulk crystals' (13 values, mostly too high; 3.4% in changes between like cases, with 67 of 67 the right way; mark met). The marks are our own, and were set beforehand.", "r²SCAN+rVV10's steps are 10% off measured ones in bilayers and 20% in thicker stacks, for BN and dichalcogenides. It puts MoS₂'s above those of WS₂, MoSe₂ and WSe₂, where the one study of all four puts it lowest.", "The LDA has no long-range dispersion. Its binding energies in an early sample of bilayers differ from r²SCAN+rVV10's by 34% (144 cases, mostly below, and 50% at worst).", "Band edges and gaps weren't checked against measurements. These methods' gaps, HSE06's included, are usually under a free layer's quasiparticle gap."], "layers": [{"layer": "BN", "structure": "a flat honeycomb", "r²SCAN+rVV10": {"own_lattice_constant_A": 2.498, "strain_percent": 0.0, "size_of_its_own_step_V": 0.0}}], "each_layer_against_the_one_below": ["antiparallel", "parallel", "antiparallel", "antiparallel"], "lattice_constant_A": {"r²SCAN+rVV10": 2.498, "rev-vdW-DF2": 2.509, "optB86b-vdW": 2.51, "LDA": 2.489}, "binding_energy_meV_per_A2": {"r²SCAN+rVV10": 21.4, "LDA": 10.09}, "spacings_from_the_bottom_A": {"r²SCAN+rVV10": [3.285, 3.262, 3.273, 3.285], "rev-vdW-DF2": [3.284, 3.26, 3.275, 3.284], "optB86b-vdW": [3.271, 3.248, 3.263, 3.27], "LDA": [3.247, 3.228, 3.253, 3.246]}, "potential's_step_mV": {"r²SCAN+rVV10": 125.2, "rev-vdW-DF2": 143.0, "optB86b-vdW": 147.6, "LDA": 150.5, "HSE06-D3(BJ)": 118.7}, "methods_agree_on_its_sign": "yes", "polarisation_pC_per_m": {"r²SCAN+rVV10": 1.109, "rev-vdW-DF2": 1.266, "optB86b-vdW": 1.307, "LDA": 1.333, "HSE06-D3(BJ)": 1.051}, "rise_of_the_mean_potential_at_the_atoms_from_each_layer_to_the_next_mV": {"r²SCAN+rVV10": [27.0, 122.5, 1.9, -26.1], "rev-vdW-DF2": [30.6, 137.9, 3.0, -28.4], "rev-vdW-DF2 with spin–orbit coupling": [30.6, 137.9, 3.0, -28.4], "optB86b-vdW": [25.9, 141.9, 3.6, -23.7], "LDA": [19.5, 143.6, 4.4, -16.8], "HSE06": [23.2, 115.1, 2.5, -21.9]}, "electrons_moved_up_across_each_gap_1e12_per_cm2": {"r²SCAN+rVV10": [-0.15, -3.25, 0.01, 0.17]}, "gap_eV": {"r²SCAN+rVV10": 4.736, "rev-vdW-DF2": 4.095, "rev-vdW-DF2 with spin–orbit coupling": 4.095, "optB86b-vdW": 4.106, "LDA": 3.958, "HSE06": 5.472}, "valence_and_conduction_edges_against_the_vacuum_above_eV": {"r²SCAN+rVV10": [-5.969, -1.234], "rev-vdW-DF2": [-5.897, -1.802], "rev-vdW-DF2 with spin–orbit coupling": [-5.897, -1.802], "optB86b-vdW": [-5.861, -1.755], "LDA": [-5.983, -2.025], "HSE06": [-6.507, -1.035]}, "their_places": {"r²SCAN+rVV10": ["0.95 of the way from Γ to K, with 62%, 38%, 1%, 0% and 0% on the layers from the bottom", "M, with 2%, 15%, 34%, 39% and 11% on the layers from the bottom"], "rev-vdW-DF2 with spin–orbit coupling": ["0.95 of the way from Γ to K, with 63%, 37%, 0%, 0% and 0% on the layers from the bottom", "M, with 2%, 13%, 32%, 41% and 12% on the layers from the bottom"], "HSE06": ["0.95 of the way from Γ to K, with 61%, 38%, 1%, 0% and 0% on the layers from the bottom", "M, with 3%, 15%, 32%, 39% and 12% on the layers from the bottom"]}, "r²SCAN+rVV10_structure": {"cell_A": [[2.1632, -1.2489, 0.0], [2.1632, 1.2489, 0.0], [0.0, 0.0, 27.0]], "fractional_positions": {"N": "0.0000 0.0000 0.2573; 0.3333 0.3333 0.3790; 0.0000 0.0000 0.4998; 0.6667 0.6667 0.6211; 0.0000 0.0000 0.7428", "B": "0.3333 0.3333 0.2574; 0.0000 0.0000 0.3790; 0.6667 0.6667 0.4999; 0.0000 0.0000 0.6211; 0.6667 0.6667 0.7427"}}, "run_times": ["r²SCAN+rVV10 relaxation in VASP, 3 runs (2 atoms): 38 to 86 s each on 8 vCPUs (AMD EPYC).", "r²SCAN+rVV10 relaxation in VASP (10 atoms): 749 s on 16 vCPUs (AMD EPYC).", "r²SCAN+rVV10 single point and bands in VASP (10 atoms): 126 s on 32 vCPUs (AMD EPYC).", "rev-vdW-DF2 relaxation in VASP, 3 runs (2 to 10 atoms): 40 to 415 s each on 8 vCPUs (AMD EPYC).", "rev-vdW-DF2 single point and bands in VASP (10 atoms): 102 s on 16 vCPUs (Intel Xeon).", "rev-vdW-DF2 single point and bands with spin–orbit coupling in VASP (10 atoms): 284 s on 32 vCPUs (AMD EPYC).", "optB86b-vdW relaxation in VASP, 3 runs (2 to 10 atoms): 53 to 464 s each on 8 vCPUs (AMD EPYC, Intel Xeon).", "optB86b-vdW single point and bands in VASP (10 atoms): 118 s on 16 vCPUs (AMD EPYC).", "LDA relaxation in VASP, 3 runs (2 to 10 atoms): 17 to 215 s each on 8 vCPUs (AMD EPYC).", "LDA single point and bands in VASP (10 atoms): 67 s on 16 vCPUs (AMD EPYC).", "r²SCAN+rVV10 single points with spin in VASP (10 atoms): 480 s on 16 vCPUs (AMD EPYC).", "r²SCAN+rVV10 single points of the layers, together and alone, in VASP (10 atoms): 269 s on 16 vCPUs (AMD EPYC).", "HSE06-D3(BJ) single point in VASP (10 atoms): 667 s on 32 vCPUs (AMD EPYC)."]}